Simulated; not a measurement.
{"formula": "Na2CeUTe4", "space_group": "P2/m", "property": "Bader charges", "method": {"name": "r²SCAN+rVV10, with Bader's analysis of the density", "program": "our DFT code", "known_error": "In our tests on over 100 crystals, our DFT code's and VASP's mean charges of an element differed by 0.01 e in the median, and by about 0.3 e at most, in perchlorates, where our DFT code's match a calculation with all the electrons."}, "notes": ["A Bader charge is not an oxidation state: in a salt it's usually smaller, and in an alloy it also counts how the atoms share the space.", "Our own script averages the atoms' charges, and gives any maximum of the density on a bond between two like atoms of a non-metal or metalloid to those atoms.", "The values leave out spin–orbit coupling.", "The remaining notes are on the crystal's structure and ground state.", "r²SCAN leaves the 4f electron of trivalent Ce at the Fermi level, which can make an insulator a metal. A partly filled 4f shell has several states in r²SCAN, and a calculation can end in one that is up to 0.1 eV per atom above the lowest.", "A partly filled 5f shell has several states in r²SCAN, and a calculation can end in one that is up to 0.1 eV per atom above the lowest, with another gap and another ranking of the magnetic orders.", "The ground state's moments on uranium are the spins alone, without the orbital moments that spin–orbit coupling brings. The real moments on uranium, and their order, may be quite different, or they may vanish.", "Beside the open 4f shell of trivalent Ce, Eu or Yb, the gap in r²SCAN+rVV10 usually opens at the 4f levels, and was 4 to 8 times too narrow in our tests on five oxides.", "With spin–orbit coupling a gap in r²SCAN+rVV10 is usually too narrow, so it needn't be nearer the real one than the gap without.", "r²SCAN+rVV10 can choose the wrong magnetic order, or give one to a crystal that really has none."], "caution": "The crystal's structure or ground state is in some doubt; see the notes after the results.", "values": {"mean_charges_e": {"Na": 0.86, "Ce": 1.69, "U": 1.72, "Te": -1.28}, "mean_basin_volumes_Å3": {"Na": 10.2, "Ce": 22.8, "U": 24.5, "Te": 49.5}}, "structure": {"cell": {"a": 7.877, "b": 4.554, "c": 7.864, "beta": 109.48}, "sites": [["Na", "1a", 0, 0, 0], ["Na", "1e", 0.5, 0.5, 0], ["Ce", "1f", 0, 0.5, 0.5], ["U", "1g", 0.5, 0, 0.5], ["Te", "2m", 0.25, 0, 0.744], ["Te", "2n", 0.2539, 0.5, 0.2571]], "relaxed_in": "r²SCAN+rVV10", "starting_structure": "a calculated one from the Alexandria database"}, "ground_state": {"method": "r²SCAN+rVV10", "program": "our DFT code", "energy_above_hull_meV_per_atom": 0, "magnetic_order": "antiferromagnetic"}, "notes_on_the_results": {"notes": ["The remaining notes are on the crystal's structure and ground state.", "The ground state's band edges weren't searched for again with spin–orbit coupling, so its gap with that may be too wide."]}, "run_times": {"this_property": ["Our DFT code, r²SCAN+rVV10 single point with Bader charges, with its SCF unconverged (32 atoms, 108 k-points, spin-polarised): 73 min on 16 vCPUs (Intel Xeon).", "Our DFT code, r²SCAN+rVV10 single point with Bader charges (32 atoms, 108 k-points, spin-polarised): 2.1 h on 32 vCPUs (Intel Xeon).", "Together these used 88 vCPU-hours."]}}